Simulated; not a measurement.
{"formula": "MgGa2SiN4", "space_group": "I-42m", "property": "point defect", "of": {"defect": "Li on Mg's site"}, "method": {"name": "HSE06 supercell at one k-point, with the atoms held where r²SCAN left them after a search in PBEsol, and corrected for its size", "program": "VASP 6.6.1, with our DFT code for the band gap and the permittivities, and pydefect 0.10.1 for the correction", "known_error": "Only two deep acceptors' levels were checked, which were 0.06 and 0.13 eV deeper than measured; it binds localised holes less deeply than our study in r²SCAN, by up to 2 eV in the widest gaps."}, "notes": ["Charges from +1 to −1 were calculated, in a supercell of 80 atoms whose images lie 9.6 Å apart. There, at one mean-value k-point, away from Γ, VASP relaxed eight defect structures with PBEsol, and then, with r²SCAN, the best at each charge that the defect held. A relaxation stops, often at its first step in the second functional, once it is predicted to gain under 4 meV more in the first or 8 meV in the second, and that gain is counted. One that runs out of steps may have up to 50 meV left. The size correction (after Kumagai and Oba) uses a static permittivity of 8.8 to 9.5 by axis.", "Only the nearest neighbours are listed, so longer bonds may be left out.", "The remaining notes are on the crystal's structure and ground state.", "The gap in r²SCAN is typically 20 to 30% too narrow, by our tests."], "caution": "Some of these results are doubtful; see the notes after them.", "structure": {"cell": {"a": 4.538, "c": 8.505}, "sites": [["Mg", "2a", 0, 0, 0], ["Ga", "4d", 0, 0.5, 0.25], ["Si", "2b", 0, 0, 0.5], ["N", "8i", 0.2211, 0.2211, 0.3793]], "relaxed_in": "r²SCAN", "starting_structure": "a calculated one from the Alexandria database"}, "values": {"host_band_gap_eV": 4.19, "stable_charges": [0, -1], "further_charges_may_be_stable": true, "transition_levels": [{"charges": "0/-1", "above_valence_band_eV": 0.82, "below_conduction_band_eV": 3.37}]}, "ground_state": {"method": "r²SCAN", "program": "our DFT code", "energy_above_hull_meV_per_atom": 29, "magnetic_order": "none"}, "notes_on_the_results": {"notes": ["VASP then ran HSE06 on two of the defect's structures and on the perfect cell, with the atoms held. Those are the states that were stable in r²SCAN or might become so, and the hybrid hasn't tested any other charge. The valence-band top is the perfect cell's highest level, moved by r²SCAN's step from its k-point to the true top, and the gap of 4.2 eV is HSE06's by our DFT code.", "As the Fermi level rises through the gap, the defect's charge goes from 0 to −1. (0/−1) lies 0.82 eV above the valence-band top and 3.37 eV below the conduction-band bottom. No positive state was found to be stable in the gap (but no starting structure put a second hole into the first one's distortion).", "Counting from the valence-band top, the study from r²SCAN's energies, in the same gap, has (0/−1) at 1.04 eV. That study's energy at a charge of 0 isn't plain r²SCAN's, whose self-interaction tends to spread a carrier. The trapped hole's energy is taken from its orbital, as calculated in the same structure without that carrier.", "At a charge of −1, it has 4 N at 2.04 to 2.07 Å, where Mg had 4 N at 2.06 Å. At a charge of 0, with one unpaired electron and 65% of the atoms' spin on one N, it has 4 N at 1.98 to 2.39 Å, where Mg had 4 N at 2.06 Å.", "With self-interaction taken out, the study in r²SCAN traps a hole 1.04 eV from the valence-band top, at a charge of 0. Methods can differ by half an eV or more on such a carrier, even on one structure.", "HSE06 often makes so wide a gap too narrow, by a few tenths of an eV or, in the widest, by over 2 eV, so levels may lie further from one edge or both than is given, and one just inside the true gap may be missed."]}, "run_times": {"this_property": ["Our DFT code, r²SCAN single point (8 atoms, 5×5×5 k-mesh): 7 s on 4 vCPUs (AMD EPYC).", "Our DFT code, HSE06 single point with band energies (8 atoms, 75 k-points, bands at 3 k-points): 24 s on 16 vCPUs (AMD EPYC).", "Our DFT code, r²SCAN single point with band energies (8 atoms, 245 k-points, bands at 4 k-points): 8 s on 4 vCPUs (AMD EPYC).", "Our DFT code, r²SCAN DFPT Γ-point phonons, permittivity and Born charges with their ground state (8 atoms, 5×5×5 k-mesh, further k-points of its own for the field's response): 4 s on one H100 GPU.", "pydefect, finite-size charge corrections, 13 runs: 2 to 4 s each on 4 vCPUs, summing to 33 s.", "Its runs, timed or not, include those on the perfect crystal, and the semilocal search for the defect's structures."]}}